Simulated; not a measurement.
{"formula": "Sc2IrGe3", "space_group": "Cm", "property": "relaxed structure and formation energy", "method": {"name": "r²SCAN", "program": "dft", "known_error": "On alloys and other crystals with few anions or none in our tests, it missed measured formation enthalpies by 0.05 eV per atom and volumes by 1.5% on average. Its competing phases and elements may have used any of our builds. Put on one zero, their energies agreed within 0.13 meV per atom in nine of ten, but about one magnetic run in fifty ended in another state."}, "notes": ["A learned potential took the relaxation's first steps, and DFT finished it. No distortion of lower symmetry was looked for, except any that an order of spins or orbitals brings, so the crystal may be unstable against one.", "The values with spin–orbit coupling rest on a further run, with no atom moved. All the others leave it out.", "The hull is built from a list of measured and predicted phases of these elements, in the same method. Most of those were relaxed by a learned potential and then loosely by DFT, which in a few left the potential's cell as it was.", "In our tests the cohesive energies of 22 transition metals missed by 0.4 eV per atom on average, and a compound carries its elements' errors in proportion.", "The states at the Fermi level are averaged over about 0.1 eV.", "A label such as Sc1 counts that element's sites, in the structure's order.", "The formation energy is relative to hcp Sc (ferromagnetic in r²SCAN, unlike the real metal; the moments lower that metal by about 40 meV per Sc atom), fcc Ir and diamond Ge.", "Our list of phases has no other structure of this formula, so none was compared."], "structure": {"cell": {"a": 9.837, "b": 4.254, "c": 6.552, "beta": 129.26}, "sites": [["Sc", "2a", 0, 0, 0], ["Sc", "2a", 0.1154, 0, 0.6127], ["Ir", "2a", 0.3793, 0, 0.5763], ["Ge", "2a", 0.3907, 0, 0.2047], ["Ge", "2a", 0.6868, 0, 0.9516], ["Ge", "2a", 0.7273, 0, 0.4026]], "relaxed_in": "r²SCAN", "before_relaxation": {"source": "a calculated one from the Alexandria database", "space_group": "Cm", "cell": {"a": 9.898, "b": 4.297, "c": 6.54, "beta": 129.02}, "sites": [["Sc", "2a", 0, 0, 0], ["Sc", "2a", 0.1119, 0, 0.6089], ["Ir", "2a", 0.3786, 0, 0.5763], ["Ge", "2a", 0.3905, 0, 0.2017], ["Ge", "2a", 0.6863, 0, 0.9509], ["Ge", "2a", 0.7274, 0, 0.4052]]}}, "values": {"formation_energy_eV_per_atom": -0.711, "energy_above_hull_meV_per_atom": 105, "cohesive_energy_eV_per_atom": 5.18, "band_gap_eV": 0.0, "states_at_fermi_level_per_eV_per_atom": 0.49, "unenhanced_sommerfeld_coefficient_mJ_per_K2_per_mol_of_atoms": 1.16, "density_g_per_cm3": 7.82, "volume_Å3_per_atom": 17.69, "magnetic_order": "none", "formation_energy_with_spin_orbit_eV_per_atom": -0.707, "band_gap_with_spin_orbit_eV": 0.0, "states_at_fermi_level_with_spin_orbit_per_eV_per_atom": 0.5, "dimensions_of_bonding": 3, "is_polar": true, "nearest_neighbours_Å": {"Ir–Ge": 2.4, "Sc–Ir": 2.75, "Sc–Ge": 2.82}, "neighbours": {"Sc1": "9 Ge at 2.89 to 3.17 Å, 3 Ir (2 at 3.08 and 1 at 3.22 Å) and 4 Sc (1 at 3.37, 1 at 3.41 and 2 at 3.62 Å)", "Sc2": "3 Ir (1 at 2.75 and 2 at 3.04 Å), 8 Ge at 2.82 to 3.13 Å and 4 Sc (1 at 3.37, 1 at 3.41 and 2 at 3.62 Å)", "Ir": "4 Ge (1 at 2.40, 2 at 2.43 and 1 at 2.51 Å) and 6 Sc at 2.75 to 3.22 Å", "Ge1": "1 Ir at 2.51 Å, 3 Ge (2 at 2.66 and 1 at 2.69 Å) and 6 Sc (3 at 3.01, 2 at 3.05 and 1 at 3.17 Å)", "Ge2": "1 Ir at 2.40 Å, 3 Ge (2 at 2.66 and 1 at 2.72 Å) and 5 Sc (2 at 2.82, 1 at 2.89 and 2 at 2.96 Å)", "Ge3": "2 Ir at 2.43 Å (122° apart), 2 Ge at 2.69 and 2.72 Å and 6 Sc at 3.00 to 3.13 Å"}, "lowest_mixture_of_other_formulas": [{"formula": "ScIrGe", "space_group": "Pnma", "share_of_atoms": 0.5, "formation_energy_eV_per_atom": -1.035, "structure_is_from": "the Materials Project"}, {"formula": "ScGe", "space_group": "Cmcm", "share_of_atoms": 0.333, "formation_energy_eV_per_atom": -0.895, "structure_is_from": "the Materials Project"}, {"formula": "Ge", "share_of_atoms": 0.167}], "energy_above_that_mixture_meV_per_atom": 105}, "notes_on_the_results": {"notes": ["No lower state came from starting with parallel or opposed spins."]}, "run_times": {"relaxation_and_ground_state": ["The learned potential PET-MAD, first guess at the structure, which DFT may not use (6 atoms): 12 s on 4 vCPUs (AMD EPYC).", "r²SCAN single point, 8 runs (6 atoms): from 16 s (360 k-points, light settings) to 45 s (864 k-points) on 4 vCPUs (Intel Xeon), summing to 3.8 min.", "r²SCAN single point, 4 runs (12 atoms, spin-polarised, light settings): from 9 s to 33 s (both of those: 144 k-points) on 16 vCPUs, summing to 69 s.", "r²SCAN relaxation (6 atoms, 360 k-points, 7 steps): 20 s on 16 vCPUs (Intel Xeon).", "r²SCAN single point with band energies (6 atoms, 450 k-points, bands at 577 k-points): 13 s on 16 vCPUs (AMD EPYC).", "r²SCAN single point with density of states (6 atoms, 192 k-points, 1,536-point k-mesh for the density of states): 21 s on 16 vCPUs (Intel Xeon).", "r²SCAN+SOC single point with density of states (6 atoms, 192 k-points, 1,536-point k-mesh for the density of states): 54 s on 16 vCPUs (Intel Xeon).", "Together these used 63 vCPU-minutes."]}}